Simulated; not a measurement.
{"material": "ZrO2 with Gd on 12.5% of the cation sites, Ti on 6.25% of the cation sites and compensating vacancies on 3.12% of the O sites, stress-free", "series": ["Fluorite oxides with 4 Gd on cation sites, 2 Ti on cation sites and 2 anion vacancies, in a cell of 32 formula units, stress-free: the host changes", "ZrO2 with 4 X on cation sites, 2 Ti on cation sites and 2 anion vacancies, in a cell of 32 formula units, stress-free: the element X changes", "ZrO2 with 4 Gd on cation sites, 2 X on cation sites and 2 anion vacancies, in a cell of 32 formula units, stress-free: the element X changes", "ZrO2 with 2n Gd on cation sites, n Ti on cation sites and n anion vacancies, in a cell of 32 formula units, stress-free: the number n changes"], "method": "Plane-wave PAW DFT in our DFT code, with static nuclei, in a neutral periodic cell of 32 formula units, Zr26Gd4Ti2O62. Structures were searched with the learned potential PET-MAD, which also proposed the steps, and relaxed on r²SCAN+rVV10's forces at the k-point (¼, ¼, ¼). Values in r²SCAN, PBEsol and LDA are each relaxed again in that functional, on its own lattice, and HSE06's are single points on the r²SCAN+rVV10 structures. Energies, gaps and charges are taken on four k-points that include Γ, after a search for lower electronic states, which also tries spin in the main method, and in the others if the gap is narrow. A gap is between the last filled and the first empty level there, a defect's included. The smooth cutoff is centred at 570 eV, or 510 eV in HSE06. The cell's edges are free and its angles held. The polar phase's long axis is a, its polar and spacer layers alternate along b, and its polar axis is c. Space groups are those of the pure oxides. The starting state was tested for a plateau by relaxing its atoms further, towards 0.001 eV/Å, and then its cell if they moved, and any fall of over 0.5 meV per formula unit was kept. The reversed states and any minimum on a route weren't tested so. The cations are in one fixed quasi-random arrangement. The 4f shell of Gd is held in the core. Coordinations are Hoppe's effective ones, with their weighted bond lengths. The dopants' and vacancies' sites aren't searched again in the reversed state, so it can differ in energy. Uniform reversal is a climbing elastic band on which the rows of anions along c are held in step, as is the ions' net shift along a and b. The atoms are otherwise free. A barrier is its top over the starting state. That top wasn't tested for a second unstable direction, so a lower way may lie beside it. The polarisation is half the charge that a reversal moves along c, by Berry phases. Those phases, and the images' and the reversed state's energies, are at (¼, ¼, ¼). The steepest slope is the field along c at which the band's own path would run downhill throughout. Nothing is relaxed in a field, so it only estimates the intrinsic coercive field. Real films switch by nuclei and moving walls, at lower fields. The free path holds no atoms, and its barrier depends on the cell's size. It was searched with PET-MAD, on which its way between the saddles rests. The other methods have only the saddle that is highest in the main one.", "known_errors": ["The checks against measurements give mean differences, for r²SCAN+rVV10 unless another method is named. Our marks were set beforehand. A value's is in brackets, and changes between compositions or stresses have to be within 50% of their size, with 80% going the right way.", "The polarisation by the tetragonal route, against spontaneous ones inferred from Y-doped HfO2 films: 12% off on 3 values (mark 20%). This met our marks.", "That polarisation, against √3 times the remanent one of (111) HfO2 films with Ce, Y or Zr: 2.1 times as large on 5 values (mark 20%); the changes are 46% off; 2 of 2 go the right way. This missed our marks. A remanent value counts only the part of a film that is polar and switches.", "The steepest slope of a uniform reversal's energy against its polarisation, on the route where it's least, against the coercive fields along c of (111) HfO2 films with Ce, Y or Zr: 7.7 times as large on 5 values (mark 50%). This missed our marks. Films switch by nuclei and moving walls.", "Barriers have no measured values. Other dopants weren't checked, nor the effects of vacancies or strain.", "VASP's r²SCAN+rVV10 differs by 4% on 22 barriers (of 74 meV per formula unit on average).", "In undoped crystals, on 24 barriers (of 106 meV per formula unit on average), the differences from the RPA are 5% for r²SCAN+rVV10, 7% for r²SCAN, 5% for PBEsol, 9% for LDA and 12% for HSE06.", "The free path is searched twice, the second time harder, and the lower sound one is kept. ", "Our DFT code warns that the Berry phases' mesh is coarse, but 2×2×4 k-points changed 15 polarisations by 0.3% at most.", "Another quasi-random arrangement of the dopants changed 48 uniform barriers by 11% on average, and 37 meV per formula unit at most."], "doubts": ["Some of these results are doubtful; see the notes after them."], "starting_state": {"r²SCAN+rVV10": {"a_b_c_A": [5.239, 5.117, 5.12], "volume_per_cation_site_A3": 34.32, "by_element": {"Gd": {"coordination": 7.0, "bond_A": 2.323, "bader_charge_e": 2.21}, "Zr": {"coordination": 6.6, "bond_A": 2.143, "bader_charge_e": 2.68}, "Ti": {"coordination": 5.3, "bond_A": 1.955, "bader_charge_e": 2.33}, "O": {"coordination": 3.3, "bond_A": 2.139, "bader_charge_e": -1.34}}, "mean_anion_shifts_from_fluorite_A": {"tetragonal_along_a": 0.268, "polar_along_c": 0.211, "antipolar_along_c": 0.194}}, "gap_eV": {"r²SCAN+rVV10": 3.4, "HSE06": 4.58}}, "uniform_reversal": {"by the tetragonal structure": {"motion": "The threefold oxygens go back through their fluorite sites, and the same layers end polar.", "no_band_to_a_reversed_state": "In r²SCAN+rVV10 the reversed state relaxed to a structure nearer to the tetragonal phase. It ended 0.27 Å rms from the pure tetragonal phase, with 1 atom over 0.7 Å from its sites, and 16% of the way to the antipolar phase.", "r²SCAN+rVV10": {"tetragonal_minimum": "a distorted one, in which only 67% of the Hf and Zr that could have eight bonds keep them", "anions'_mean_travel_against_the_cations_A": 0.211, "effective_charge_of_an_anion_over_that_travel_e": -1.99, "images": {"charge_switched_uC_per_cm2": [0.0, 4.5, 9.9, 16.3, 26.8, 33.3, 38.0], "largest_force_left_eV_per_A": 0.07}}, "top": {"r²SCAN+rVV10": {"a_b_c_A": [5.208, 5.139, 5.127], "volume_per_cation_site_A3": 34.3, "by_element": {"Gd": {"coordination": 7.3, "bond_A": 2.331, "bader_charge_e": 2.22}, "Zr": {"coordination": 6.5, "bond_A": 2.144, "bader_charge_e": 2.69}, "Ti": {"coordination": 4.5, "bond_A": 1.903, "bader_charge_e": 2.31}, "O": {"coordination": 3.2, "bond_A": 2.136, "bader_charge_e": -1.34}}, "mean_anion_shifts_from_fluorite_A": {"tetragonal_along_a": 0.217, "polar_along_c": 0.111, "antipolar_along_c": 0.073}}, "gap_eV": {"r²SCAN+rVV10": 3.45, "HSE06": 4.65}}}, "with the layers changing roles": {"motion": "The spacer layers turn polar as the polar ones turn into spacers. Halfway is the Pbcn structure, or the tetragonal one where the antipolar shift vanishes.", "no_band_to_a_reversed_state": "In r²SCAN+rVV10 the reversed state relaxed to a structure nearer to the tetragonal phase. It ended 0.27 Å rms from the pure tetragonal phase, with 1 atom over 0.7 Å from its sites, and 16% of the way to the antipolar phase."}, "across the cation planes": {"motion": "The threefold oxygens go on through a plane of cations, by the Pbcm structure. That moves charge the opposite way to the other two routes.", "polarisation_uC_per_cm2": {"r²SCAN+rVV10": 69.8, "r²SCAN": 70.2, "PBEsol": 69.7, "LDA": 71.1}, "steepest_slope_as_a_field_there_and_back_MV_per_cm": {"r²SCAN+rVV10": [15.0, 21.2], "r²SCAN": [14.7, 21.6], "PBEsol": [14.9, 21.8], "LDA": [16.3, 22.9]}, "r²SCAN+rVV10": {"anions'_mean_travel_against_the_cations_A": 0.776, "effective_charge_of_an_anion_over_that_travel_e": -1.99, "images": {"charge_switched_uC_per_cm2": [0.0, 6.8, 13.9, 25.0, 38.4, 52.6, 67.1, 82.8, 93.4, 104.8, 117.8, 129.7, 134.9, 139.7], "largest_force_left_eV_per_A": 0.04}}, "top": {"r²SCAN+rVV10": {"a_b_c_A": [5.279, 5.056, 5.136], "volume_per_cation_site_A3": 34.27, "by_element": {"Gd": {"coordination": 6.8, "bond_A": 2.322, "bader_charge_e": 2.21}, "Zr": {"coordination": 6.1, "bond_A": 2.127, "bader_charge_e": 2.67}, "Ti": {"coordination": 4.6, "bond_A": 1.89, "bader_charge_e": 2.28}, "O": {"coordination": 3.0, "bond_A": 2.109, "bader_charge_e": -1.33}}, "mean_anion_shifts_from_fluorite_A": {"tetragonal_along_a": 0.307, "polar_along_c": 0.666, "antipolar_along_c": 0.663}}, "gap_eV": {"r²SCAN+rVV10": 3.4, "HSE06": 4.69}}}}, "r²SCAN+rVV10_structure_at_the_top_across_the_cation_planes": {"cell_A": [[10.559, 0.0, 0.0], [0.0, 10.112, 0.0], [0.0, 0.0, 10.271]], "fractional_positions": {"Gd": "0.0109 0.0046 0.9796; 0.5114 0.4994 0.4720; 0.4866 0.7474 0.7239; 0.7308 0.4942 0.2229", "Zr": "0.0216 0.0112 0.4802; 0.0032 0.2356 0.2349; 0.9982 0.2385 0.7361; 0.9953 0.5182 0.9613; 0.0182 0.5092 0.4773; 0.9822 0.7405 0.2108; 0.9825 0.7486 0.7099; 0.2379 0.0098 0.2110; 0.2352 0.0057 0.7190; 0.2640 0.2393 0.9580; 0.2679 0.2396 0.4894; 0.2274 0.5086 0.7119; 0.2639 0.7396 0.9593; 0.2662 0.7373 0.4692; 0.5177 0.0093 0.9636; 0.5149 0.0145 0.4639; 0.4827 0.2393 0.7209; 0.5071 0.5151 0.9712; 0.4847 0.7410 0.2227; 0.7350 0.0043 0.2152; 0.7364 0.0228 0.7288; 0.7676 0.2461 0.9823; 0.7684 0.2251 0.4635; 0.7394 0.5307 0.7228; 0.7617 0.7403 0.9819; 0.7648 0.7378 0.4598", "Ti": "0.2316 0.5505 0.2237; 0.4979 0.2071 0.2200", "O": "0.1311 0.1616 0.1004; 0.1402 0.1339 0.3538; 0.1253 0.1534 0.5992; 0.1292 0.1415 0.8430; 0.1620 0.3933 0.2441; 0.2020 0.4247 0.5058; 0.0371 0.4244 0.6823; 0.1437 0.3958 0.9385; 0.1224 0.6347 0.0966; 0.1243 0.6466 0.3444; 0.1212 0.6572 0.5938; 0.1134 0.6442 0.8438; 0.0569 0.9245 0.2211; 0.1922 0.9191 0.4951; 0.0464 0.9338 0.7140; 0.2078 0.9223 0.9982; 0.3771 0.1199 0.0982; 0.3808 0.1172 0.3427; 0.3757 0.0830 0.6004; 0.3726 0.0988 0.8481; 0.4465 0.3017 0.5210; 0.2986 0.3197 0.7248; 0.4276 0.3380 0.9452; 0.3658 0.6010 0.0956; 0.3658 0.6033 0.3399; 0.3616 0.6079 0.5970; 0.3659 0.5877 0.8449; 0.3034 0.8265 0.2331; 0.4415 0.8328 0.4713; 0.2863 0.8236 0.7501; 0.4458 0.8229 0.9649; 0.6208 0.1491 0.0995; 0.6304 0.1488 0.3393; 0.6310 0.1420 0.5955; 0.6290 0.1633 0.8540; 0.5088 0.3781 0.2445; 0.7093 0.4063 0.4489; 0.5927 0.4054 0.7239; 0.6667 0.4103 0.0199; 0.6126 0.6519 0.0948; 0.6206 0.6555 0.3414; 0.6389 0.6456 0.5931; 0.6309 0.6367 0.8510; 0.5483 0.9297 0.2212; 0.6902 0.9240 0.4565; 0.5613 0.9469 0.7593; 0.7006 0.9299 0.9943; 0.8681 0.1142 0.1020; 0.8790 0.0990 0.3414; 0.8813 0.1301 0.6002; 0.8701 0.1184 0.8443; 0.8907 0.3595 0.1413; 0.9495 0.3285 0.4242; 0.8763 0.3698 0.8639; 0.8681 0.6038 0.0944; 0.8865 0.6074 0.3475; 0.8762 0.6039 0.5935; 0.8709 0.6240 0.8430; 0.8031 0.8221 0.2247; 0.9385 0.8351 0.4841; 0.8027 0.8382 0.7231; 0.9448 0.8068 0.9965"}}, "notes_on_the_results": {"doubts": ["The cell that is listed as the polar phase is strongly distorted, and lies 27% of the way to the antipolar phase. The other energies count from it."]}, "run_times": ["tighter r²SCAN+rVV10 relaxations of the phases in our DFT code, 10 runs (94 atoms): 64 to 188 s each on 8 vCPUs (AMD EPYC, Intel Xeon).", "one route's r²SCAN+rVV10 relaxations and elastic bands in our DFT code, with starts and steps from PET-MAD, 3 runs (94 atoms): 821 to 2,454 s each on 8 vCPUs (Intel Xeon).", "a search for paths with PET-MAD, and its r²SCAN+rVV10 saddles in our DFT code, 2 runs (94 atoms): 772 to 1,220 s each on 16 vCPUs (Intel Xeon).", "r²SCAN+rVV10 single points in our DFT code, with a search for lower electronic states and Bader charges (94 atoms): 2,560 s on 8 vCPUs (Intel Xeon).", "the phases, bands and saddle relaxed again in r²SCAN, in our DFT code, with steps from PET-MAD (94 atoms): 863 s on 8 vCPUs (Intel Xeon).", "tighter r²SCAN relaxations of the phases in our DFT code (94 atoms): 432 s on 8 vCPUs (Intel Xeon).", "r²SCAN single points in our DFT code, with a search for lower electronic states (94 atoms): 655 s on 8 vCPUs (Intel Xeon).", "the phases, bands and saddle relaxed again in PBEsol, in our DFT code, with steps from PET-MAD (94 atoms): 563 s on 8 vCPUs (AMD EPYC).", "tighter PBEsol relaxations of the phases in our DFT code (94 atoms): 194 s on 8 vCPUs (Intel Xeon).", "PBEsol single points in our DFT code, with a search for lower electronic states (94 atoms): 286 s on 8 vCPUs (Intel Xeon).", "the phases, bands and saddle relaxed again in LDA, in our DFT code, with steps from PET-MAD (94 atoms): 544 s on 8 vCPUs (Intel Xeon).", "tighter LDA relaxations of the phases in our DFT code (94 atoms): 185 s on 8 vCPUs (Intel Xeon).", "LDA single points in our DFT code, with a search for lower electronic states (94 atoms): 239 s on 8 vCPUs (AMD EPYC).", "HSE06 single points in our DFT code, with a search for lower electronic states (94 atoms): 1,646 s on 16 vCPUs (AMD EPYC).", "r²SCAN+rVV10 single points in our DFT code, with a search for lower electronic states and Berry phases (94 atoms): 1,575 s on 8 vCPUs (Intel Xeon).", "r²SCAN single points in our DFT code, with a search for lower electronic states and Berry phases (94 atoms): 808 s on 8 vCPUs (Intel Xeon).", "PBEsol single points in our DFT code, with a search for lower electronic states and Berry phases (94 atoms): 416 s on 8 vCPUs (AMD EPYC).", "LDA single points in our DFT code, with a search for lower electronic states and Berry phases (94 atoms): 315 s on 8 vCPUs (AMD EPYC)."]}